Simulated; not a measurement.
{"formula": "Nb13Au3", "space_group": "Pmmm", "property": "relaxed structure and formation energy", "method": {"name": "r²SCAN", "program": "our DFT code", "known_error": "On alloys and other crystals with few anions or none in our tests, it missed measured formation enthalpies by 0.05 eV per atom and volumes by 1.5% on average. Its competing phases and elements may have used any of our builds. Put on one zero, their energies agreed within 0.13 meV per atom in nine of ten, but about one magnetic run in fifty ended in another state."}, "notes": ["A learned potential took the relaxation's first steps, and DFT finished it. No distortion of lower symmetry was looked for, except any that an order of spins or orbitals brings, so the crystal may be unstable against one.", "The values with spin–orbit coupling rest on a further run, with no atom moved. All the others leave it out. In our tests on six compounds, our DFT code and VASP differed by 0.01 eV per atom on average in the coupling's effect on the formation energy.", "The hull is built from a list of measured and predicted phases of these elements, in the same method. Most of those were relaxed by a learned potential and then loosely by DFT, which in a few left the potential's cell as it was.", "In our tests the cohesive energies of 22 transition metals missed by 0.4 eV per atom on average, and a compound carries its elements' errors in proportion.", "The states at the Fermi level are averaged over about 0.1 eV.", "A label such as Nb1 counts that element's sites, in the structure's order.", "The formation energy is relative to bcc Nb and fcc Au."], "structure": {"cell": {"a": 5.236, "b": 5.236, "c": 10.455}, "sites": [["Nb", "1a", 0, 0, 0], ["Nb", "2k", 0.2454, 0.5, 0], ["Nb", "2l", 0.2502, 0.5, 0.5], ["Nb", "2s", 0.5, 0, 0.127], ["Nb", "2s", 0.5, 0, 0.378], ["Nb", "4u", 0, 0.2475, 0.2495], ["Au", "1c", 0, 0, 0.5], ["Au", "2t", 0.5, 0.5, 0.2504]], "relaxed_in": "r²SCAN", "before_relaxation": {"source": "a guess, made by putting other elements into another crystal's structure, and relaxing or resizing it with learned potentials", "space_group": "Pmmm", "cell": {"a": 5.235, "b": 5.248, "c": 10.456}, "sites": [["Nb", "1a", 0, 0, 0], ["Nb", "2k", 0.2447, 0.5, 0], ["Nb", "2l", 0.2511, 0.5, 0.5], ["Nb", "2s", 0.5, 0, 0.1269], ["Nb", "2s", 0.5, 0, 0.3786], ["Nb", "4u", 0, 0.2485, 0.2501], ["Au", "1c", 0, 0, 0.5], ["Au", "2t", 0.5, 0.5, 0.2481]]}}, "values": {"formation_energy_eV_per_atom": -0.11, "energy_above_hull_meV_per_atom": 0, "cohesive_energy_eV_per_atom": 5.98, "band_gap_eV": 0.0, "states_at_fermi_level_per_eV_per_atom": 1.03, "unenhanced_sommerfeld_coefficient_mJ_per_K2_per_mol_of_atoms": 2.42, "density_g_per_cm3": 10.42, "volume_Å3_per_atom": 17.91, "magnetic_order": "none", "formation_energy_with_spin_orbit_eV_per_atom": -0.136, "band_gap_with_spin_orbit_eV": 0.0, "states_at_fermi_level_with_spin_orbit_per_eV_per_atom": 1.03, "dimensions_of_bonding": 3, "is_polar": false, "nearest_neighbours_Å": {"Nb–Nb": 2.55, "Nb–Au": 2.91}, "neighbours": {"Nb1": "12 Nb (4 at 2.91, 4 at 2.92 and 4 at 2.94 Å) [icosahedron]", "Nb2 and Nb4": "12 Nb at 2.57 to 3.22 Å and 2 Au at 2.92 to 2.94 Å", "Nb3 and Nb5": "10 Nb (2 at 2.55 to 2.62 and 8 at 3.19 to 3.22 Å) and 4 Au at 2.91 to 2.94 Å", "Nb6": "11 Nb at 2.59 to 3.22 Å and 3 Au (1 at 2.92 and 2 at 2.93 Å)", "Au1 and Au2": "12 Nb at 2.91 to 2.94 Å [icosahedron]"}, "lowest_mixture_of_other_formulas": [{"formula": "Nb7Au", "space_group": "P4/mmm", "share_of_atoms": 0.773, "formation_energy_eV_per_atom": -0.079, "structure_is_by_analogy": true}, {"formula": "Nb3Au2", "space_group": "I4/mmm", "share_of_atoms": 0.227, "formation_energy_eV_per_atom": -0.193, "structure_is_from": "the Materials Project"}], "energy_above_that_mixture_meV_per_atom": -6}, "notes_on_the_results": {"notes": ["Another structure of this formula, one from Alexandria in space group Amm2, lies 37 meV per atom above the crystal.", "The relaxed crystal is itself among the listed phases, one built by analogy with a form of Nb₁₂IrAu₃.", "No lower state came from starting with parallel or opposed spins."]}, "run_times": {"relaxation_and_ground_state": ["The learned potential PET-MAD, first guess at the structure, which DFT may not use (16 atoms): 9 s on 4 vCPUs (AMD EPYC).", "Our DFT code, r²SCAN single point, 2 runs (16 atoms): 29 s (144 k-points, light settings) and 57 s (36 k-points, spin-polarised) on 4 vCPUs (Intel Xeon).", "Our DFT code, r²SCAN single point, 19 runs (16 atoms): from 15 s to 74 s (both of those: 144 k-points, spin-polarised, light settings) on 16 vCPUs, summing to 8.4 min.", "Our DFT code, r²SCAN relaxation (16 atoms, 144 k-points, 5 steps): 16 s on 16 vCPUs (Intel Xeon).", "Our DFT code, r²SCAN single point with band energies (16 atoms, 180 k-points, bands at 170 k-points): 18 s on 16 vCPUs (Intel Xeon).", "Our DFT code, r²SCAN single point with density of states (16 atoms, 64 k-points, 512-point k-mesh for the density of states): 37 s on 16 vCPUs (Intel Xeon).", "Our DFT code, r²SCAN+SOC single point with density of states (16 atoms, 64 k-points, 512-point k-mesh for the density of states): 50 s on 16 vCPUs (Intel Xeon).", "Together these used 2.9 vCPU-hours."]}}